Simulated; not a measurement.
{"material": "Im-3m W(110) on P-62m Pd₂Si(10-10)", "family": "joints between two conductors", "design": {"substrate": "Pd2Si", "film": "W", "fit": 1}, "method": "One abrupt interface between two stoichiometric slabs in vacuum, at 0 K, with the film strained to the substrate. Indices are on the axes of each space group's standard setting. Each crystal was relaxed beforehand in r²SCAN+rVV10 in VASP. The learned potential PET-MAD ranked its faces and endings, and with D3 chose the arrangement, and but for magnetic metals and some other magnets set the film's thinning and inner displacements and each slab's far face, which DFT holds as they are. r²SCAN+rVV10 in our DFT code (PAW, 480 eV, dipole correction) relaxed up to 6 Å on each side of the interface, and the same atoms of each slab alone, for up to three pairs of endings. The values are those of the pair with the highest work of separation less the cost of its two cuts, which is the potential's less what the bare slabs gain in DFT. That pair's bare substrate is then looked up in a table, made once beforehand, of the slabs that this library's calculations relaxed for the same cut of that face. The lowest in the same cell and on the same k-mesh is taken, unless one on another mesh, or in a smaller cell that tiles this one, is clearly lower. Any with more paired anions is passed over. The table's slab is run as it stands, in this cell and on this k-mesh, and here it's 0.28 J/m² lower than the search's own. So the work of separation, the substrate's bare levels and the contact potential are that slab's. The bare film is the search's own, and may not be its lowest.", "check_against_measurements": {"summary": "The works were compared with published values for 30 pairs. The 6 pairs of solid elements, whose values rest on estimated surface energies, were 0.27 J/m² off (root mean square), but the 24 of a metal on a carbide, nitride or boride, mostly measured as liquid drops and then raised by 28% (the median by which the solid metals' calculated surface energies exceed their liquids' measured surface tensions), were 1.3 J/m² too high on average, and their differences hardly beat predicting none (1.15 against 1.26 J/m²). The work functions of 41 faces, nearly all of elements, were 0.31 eV off, and 0.11 eV too low on average. Works between other compounds, and the distance, are unchecked. About a fifth of the library was added after this comparison: most of its magnets, ordered alloys and semimetals, every crystal of over 24 atoms, and those with Pr, Nd or a noble gas.", "properties": {"work of separation": {"bar": "missed, with an error in a change of 1.18 J/m², against a bar of 0.45 and 1.44 for predicting no change", "least_change_taken_as_resolved": "1.45 J/m²"}, "contact potential": {"bar": "missed, with an error in a change of 0.41 eV, against a bar of 0.30 and 0.82 for predicting no change", "least_change_taken_as_resolved": "0.45 eV"}}}, "warnings": ["Nothing tests how far the two crystals would react in time, or whether this interface could be grown. Other faces, endings or oxygen contents can give very different values."], "caution": "Some of these results are doubtful; see the notes after them.", "substrate": {"formula": "Pd2Si", "space_group": "P-62m", "lattice_lengths_A": [6.466, 6.466, 3.492], "face": "(10-10)", "cells_in_the_ending": 1, "outer_planes_before_relaxing": "Pd, Si at 0.4 Å, Pd at 0.7 Å, Pd at 1.9 Å", "on_the_relaxed_bare_face": "each element's outermost atom lies at a depth of 0.0 Å for Pd and 0.3 Å for Si", "bare_work_function_eV": 4.8}, "film": {"formula": "W", "space_group": "Im-3m", "lattice_lengths_A": [3.159, 3.159, 3.159], "face": "(110)", "cells_in_the_ending": 1, "outer_planes_before_relaxing": "W, W at 2.2 Å", "note": "The lattice lengths are the unstrained crystal's, and the bare levels the strained film's.", "bare_work_function_eV": 4.83}, "fit": "12 cells of W(110) on 4 of Pd₂Si(10-10), with [001] along [1-210], in 90.3 Å² and 180 atoms; the film is strained by +4.2% and +2.3% in the plane and −2.3% along its normal", "values": {"work_of_separation_J_per_m2": 4.08, "shortest_distance_across_A": 2.45, "contact_potential_eV": 0.03}, "standard_errors": {"shortest_distance_across_A": 0.03, "contact_potential_eV": 0.02}, "definitions": {"work_of_separation_J_per_m2": "The energy to part the interface into two relaxed slabs, with the film still strained.", "shortest_distance_across_A": "The shortest distance between an atom of the substrate and one of the film.", "contact_potential_eV": "The film's work function less the substrate's, on the bare faces that join.", "standard_errors": "Rough allowances for tied endings or joined cells, a field in a slab, charge in r²SCAN's bands or a semimetal's gap on the k-mesh. They aren't statistical, and leave out the method's own error."}, "search": ["the learned potential PET-MAD, with D3's dispersion, relaxed 30 placings of 3 pairs of endings, and has a work of separation of 4.55 J/m² for this one, against its own bare slabs", "Pd₂Si ends, before relaxing and in one cell of its face, in Pd, Si at 0.4 Å, Pd at 0.7 Å, Pd at 1.9 Å"], "other_endings": ["with Pd₂Si ending in Pd, Si at 0.3 Å, Pd at 0.7 Å, Pd₂Si at 2.2 Å, the search's own cells rank 0.15 J/m² behind in the same DFT, and that pair was taken no further", "with Pd₂Si ending in Pd₂Si, Pd at 1.5 Å, Si at 1.9 Å, Pd at 2.2 Å, the search's own cells rank 0.35 J/m² behind in the same DFT, and that pair was taken no further", "another pair of endings ties with the first, in this ranking or in the potential's alone, so its values could have come first"], "bonding": "shortest distance across 2.45 Å (W–Si, the film's atom first); contacts within 1.17 times their covalent radii and 0.7 Å of both atoms' shortest: W–Si 15.5 per nm² at 2.45–3.10 Å, W–Pd 28.8 per nm² at 2.54–3.30 Å", "structure": {"cell_A": [[0.0, 6.466, 0.0], [-13.967, 0.0, 0.0], [0.0, 0.0, 43.2]], "symbols": "Pd Pd Si Pd Si Pd Pd Si Pd Pd Pd Si Pd Si Pd Pd Si Pd Pd Pd Si Pd Si Pd Pd Si Pd Pd Pd Si Pd Si Pd Pd Si Pd Pd Pd Si Pd Si Pd Pd Si Pd Pd Pd Si Pd Si Pd Pd Si Pd Pd Pd Si Pd Si Pd Pd Si Pd Pd Pd Si Pd Si Pd Pd Si Pd Pd Pd Si Pd Si Pd Pd Si Pd Pd Pd Si Pd Si Pd Pd Si Pd Pd Pd Si Pd Si Pd Pd Si Pd Pd Pd Si Pd Si Pd Pd Si Pd W W W W W W W W W W W W W W W W W W W W W W W W W W W W W W W W W W W W W W W W W W W W W W W W W W W W W W W W W W W W W W W W W W W W W W W W", "substrate_atoms": 108, "positions_from_the_learned_potential_A": [[-10.47, 5.9, 7.94], [-8.73, 1.71, 7.61], [-10.47, 3.35, 7.67], [-8.73, 4.13, 9.11], [-8.73, 0.09, 9.45], [-10.48, 2.02, 9.86], [-10.48, 5.16, 11.04], [-8.73, 3.24, 11.36], [-8.73, 0.84, 11.72], [-10.48, 2.54, 13.21], [-8.73, 4.75, 13.21], [-10.48, 0.0, 13.21], [-8.73, 0.86, 14.69], [-8.73, 3.23, 15.07], [-10.48, 5.19, 15.41], [-10.48, 1.96, 16.6], [-8.73, 6.47, 16.94], [-8.73, 4.09, 17.32], [-10.5, 5.75, 18.87], [-8.65, 1.54, 18.76], [-10.48, 3.21, 18.82], [-8.79, 4.0, 20.36], [-8.61, 6.37, 20.56], [-10.33, 1.68, 20.88], [-10.41, 5.53, 22.26], [-9.34, 2.92, 22.7], [-8.2, 0.73, 22.7], [-6.98, 5.9, 7.94], [-5.24, 1.71, 7.61], [-6.98, 3.35, 7.67], [-5.24, 4.13, 9.11], [-5.24, 0.09, 9.45], [-6.98, 2.02, 9.86], [-6.98, 5.16, 11.04], [-5.23, 3.24, 11.36], [-5.24, 0.84, 11.72], [-6.98, 2.54, 13.21], [-5.24, 4.75, 13.21], [-6.98, 0.0, 13.21], [-5.24, 0.86, 14.69], [-5.24, 3.23, 15.07], [-6.98, 5.19, 15.41], [-6.98, 1.96, 16.6], [-5.24, 6.47, 16.94], [-5.24, 4.09, 17.32], [-6.98, 5.75, 18.78], [-5.24, 1.6, 18.63], [-6.97, 3.3, 18.87], [-5.25, 4.23, 20.48], [-5.23, 0.07, 20.39], [-6.73, 1.93, 20.9], [-7.31, 4.34, 22.65], [-5.24, 2.81, 22.73], [-5.25, 6.3, 22.66], [-3.49, 5.9, 7.94], [-1.75, 1.71, 7.61], [-3.49, 3.35, 7.67], [-1.75, 4.13, 9.11], [-1.74, 0.09, 9.45], [-3.49, 2.02, 9.86], [-3.49, 5.16, 11.04], [-1.74, 3.24, 11.36], [-1.75, 0.84, 11.72], [-3.49, 2.54, 13.21], [-1.75, 4.75, 13.21], [-3.49, 0.0, 13.21], [-1.75, 0.86, 14.69], [-1.75, 3.23, 15.07], [-3.49, 5.19, 15.41], [-3.49, 1.96, 16.6], [-1.75, 6.47, 16.94], [-1.75, 4.09, 17.32], [-3.49, 5.74, 18.78], [-1.83, 1.53, 18.76], [-3.51, 3.3, 18.87], [-1.68, 4.0, 20.37], [-1.86, 6.37, 20.56], [-3.75, 1.95, 20.91], [-3.17, 4.35, 22.65], [-1.15, 2.91, 22.7], [-2.3, 0.73, 22.7], [-13.97, 5.9, 7.94], [-12.22, 1.71, 7.61], [-13.97, 3.35, 7.67], [-12.22, 4.13, 9.11], [-12.22, 0.09, 9.45], [-0.0, 2.02, 9.86], [-13.97, 5.16, 11.04], [-12.22, 3.24, 11.36], [-12.22, 0.84, 11.72], [0.0, 2.54, 13.21], [-12.22, 4.75, 13.21], [0.0, 0.0, 13.21], [-12.22, 0.86, 14.69], [-12.22, 3.23, 15.07], [0.0, 5.19, 15.41], [0.0, 1.96, 16.6], [-12.22, 6.47, 16.94], [-12.22, 4.09, 17.32], [-13.94, 5.75, 18.88], [-12.22, 1.52, 18.8], [-13.96, 3.21, 18.82], [-12.22, 3.98, 20.48], [-12.22, 6.43, 20.69], [-0.15, 1.68, 20.88], [-0.08, 5.54, 22.27], [-12.23, 4.02, 22.91], [-12.22, 1.32, 22.75], [-0.59, 5.93, 35.59], [-0.59, 1.08, 33.5], [-0.59, 5.93, 31.32], [-0.59, 1.08, 29.13], [-0.58, 5.94, 26.92], [-0.55, 1.08, 24.76], [-9.9, 5.93, 35.59], [-9.9, 1.08, 33.5], [-9.9, 5.93, 31.32], [-9.9, 1.08, 29.13], [-9.91, 5.94, 26.92], [-9.94, 1.09, 24.76], [-12.23, 4.31, 35.59], [-12.23, 5.93, 33.5], [-12.23, 4.32, 31.32], [-12.23, 5.93, 29.14], [-12.23, 4.33, 26.97], [-12.23, 5.92, 24.76], [-0.59, 2.7, 35.59], [-0.59, 4.31, 33.5], [-0.59, 2.7, 31.32], [-0.59, 4.31, 29.13], [-0.6, 2.69, 26.93], [-0.6, 4.31, 24.74], [-5.25, 5.93, 35.59], [-5.25, 1.08, 33.5], [-5.25, 5.93, 31.32], [-5.25, 1.09, 29.14], [-5.25, 5.94, 26.97], [-5.24, 1.18, 24.84], [-7.58, 4.31, 35.59], [-7.57, 5.93, 33.5], [-7.57, 4.32, 31.32], [-7.58, 5.93, 29.13], [-7.58, 4.31, 26.95], [-7.55, 5.93, 24.87], [-9.9, 2.7, 35.59], [-9.9, 4.31, 33.5], [-9.9, 2.7, 31.32], [-9.9, 4.31, 29.13], [-9.89, 2.69, 26.93], [-9.89, 4.31, 24.75], [-12.23, 1.08, 35.59], [-12.23, 2.7, 33.5], [-12.23, 1.08, 31.32], [-12.23, 2.7, 29.14], [-12.23, 1.04, 26.98], [-12.23, 2.7, 24.95], [-2.92, 4.31, 35.59], [-2.92, 5.93, 33.5], [-2.92, 4.32, 31.32], [-2.91, 5.93, 29.14], [-2.91, 4.31, 26.95], [-2.95, 5.92, 24.87], [-5.25, 2.7, 35.59], [-5.25, 4.31, 33.5], [-5.25, 2.7, 31.32], [-5.25, 4.32, 29.13], [-5.24, 2.72, 26.96], [-5.24, 4.37, 24.78], [-7.58, 1.08, 35.59], [-7.57, 2.7, 33.5], [-7.57, 1.08, 31.32], [-7.58, 2.7, 29.14], [-7.58, 1.08, 26.95], [-7.54, 2.67, 24.8], [-2.92, 1.08, 35.59], [-2.92, 2.7, 33.5], [-2.92, 1.08, 31.32], [-2.91, 2.7, 29.14], [-2.91, 1.08, 26.95], [-2.94, 2.67, 24.81]], "relaxed_positions_A": [[-10.47, 5.9, 7.94], [-8.73, 1.71, 7.61], [-10.47, 3.35, 7.67], [-8.73, 4.13, 9.11], [-8.73, 0.09, 9.45], [-10.48, 2.02, 9.86], [-10.48, 5.16, 11.04], [-8.73, 3.24, 11.36], [-8.73, 0.84, 11.72], [-10.48, 2.54, 13.21], [-8.73, 4.75, 13.21], [-10.48, 0.0, 13.21], [-8.73, 0.86, 14.69], [-8.73, 3.23, 15.07], [-10.48, 5.19, 15.41], [-10.48, 1.96, 16.6], [-8.73, 6.47, 16.94], [-8.73, 4.09, 17.32], [-10.49, 5.74, 18.86], [-8.67, 1.52, 18.76], [-10.48, 3.2, 18.83], [-8.76, 3.99, 20.37], [-8.65, 6.36, 20.56], [-10.34, 1.69, 20.91], [-10.37, 5.45, 22.28], [-9.35, 2.97, 22.7], [-8.25, 0.73, 22.73], [-6.98, 5.9, 7.94], [-5.24, 1.71, 7.61], [-6.98, 3.35, 7.67], [-5.24, 4.13, 9.11], [-5.24, 0.09, 9.45], [-6.98, 2.02, 9.86], [-6.98, 5.16, 11.04], [-5.23, 3.24, 11.36], [-5.24, 0.84, 11.72], [-6.98, 2.54, 13.21], [-5.24, 4.75, 13.21], [-6.98, 0.0, 13.21], [-5.24, 0.86, 14.69], [-5.24, 3.23, 15.07], [-6.98, 5.19, 15.41], [-6.98, 1.96, 16.6], [-5.24, 6.47, 16.94], [-5.24, 4.09, 17.32], [-6.98, 5.73, 18.81], [-5.24, 1.58, 18.66], [-6.97, 3.27, 18.86], [-5.24, 4.17, 20.5], [-5.24, 0.02, 20.4], [-6.73, 1.86, 20.93], [-7.28, 4.35, 22.68], [-5.24, 2.79, 22.73], [-5.24, 6.32, 22.67], [-3.49, 5.9, 7.94], [-1.75, 1.71, 7.61], [-3.49, 3.35, 7.67], [-1.75, 4.13, 9.11], [-1.74, 0.09, 9.45], [-3.49, 2.02, 9.86], [-3.49, 5.16, 11.04], [-1.74, 3.24, 11.36], [-1.75, 0.84, 11.72], [-3.49, 2.54, 13.21], [-1.75, 4.75, 13.21], [-3.49, 0.0, 13.21], [-1.75, 0.86, 14.69], [-1.75, 3.23, 15.07], [-3.49, 5.19, 15.41], [-3.49, 1.96, 16.6], [-1.75, 6.47, 16.94], [-1.75, 4.09, 17.32], [-3.49, 5.73, 18.81], [-1.81, 1.52, 18.76], [-3.51, 3.27, 18.86], [-1.72, 3.99, 20.37], [-1.82, 6.36, 20.56], [-3.75, 1.86, 20.93], [-3.2, 4.35, 22.68], [-1.14, 2.97, 22.7], [-2.23, 0.73, 22.73], [-13.97, 5.9, 7.94], [-12.22, 1.71, 7.61], [-13.97, 3.35, 7.67], [-12.22, 4.13, 9.11], [-12.22, 0.09, 9.45], [-0.0, 2.02, 9.86], [-13.97, 5.16, 11.04], [-12.22, 3.24, 11.36], [-12.22, 0.84, 11.72], [0.0, 2.54, 13.21], [-12.22, 4.75, 13.21], [0.0, 0.0, 13.21], [-12.22, 0.86, 14.69], [-12.22, 3.23, 15.07], [0.0, 5.19, 15.41], [0.0, 1.96, 16.6], [-12.22, 6.47, 16.94], [-12.22, 4.09, 17.32], [-13.95, 5.74, 18.86], [-12.22, 1.51, 18.81], [-13.96, 3.2, 18.83], [-12.22, 3.99, 20.45], [-12.22, 6.42, 20.71], [-0.14, 1.69, 20.92], [-0.11, 5.45, 22.28], [-12.22, 3.99, 22.89], [-12.22, 1.25, 22.78], [-0.59, 5.93, 35.6], [-0.59, 1.09, 33.51], [-0.59, 5.94, 31.33], [-0.59, 1.08, 29.14], [-0.58, 5.95, 26.95], [-0.53, 1.09, 24.79], [-9.9, 5.93, 35.6], [-9.9, 1.09, 33.51], [-9.9, 5.94, 31.33], [-9.9, 1.08, 29.14], [-9.9, 5.95, 26.95], [-9.96, 1.09, 24.79], [-12.23, 4.32, 35.6], [-12.23, 5.93, 33.51], [-12.23, 4.32, 31.33], [-12.23, 5.93, 29.15], [-12.23, 4.33, 26.99], [-12.23, 5.91, 24.78], [-0.59, 2.7, 35.6], [-0.59, 4.32, 33.51], [-0.59, 2.7, 31.33], [-0.59, 4.32, 29.14], [-0.6, 2.7, 26.95], [-0.61, 4.33, 24.78], [-5.25, 5.93, 35.6], [-5.24, 1.09, 33.51], [-5.24, 5.94, 31.33], [-5.24, 1.1, 29.15], [-5.24, 5.94, 26.98], [-5.25, 1.16, 24.85], [-7.58, 4.32, 35.6], [-7.57, 5.93, 33.51], [-7.57, 4.32, 31.33], [-7.58, 5.93, 29.14], [-7.57, 4.31, 26.96], [-7.54, 5.94, 24.86], [-9.9, 2.7, 35.6], [-9.9, 4.32, 33.51], [-9.9, 2.7, 31.33], [-9.9, 4.32, 29.14], [-9.89, 2.7, 26.95], [-9.88, 4.33, 24.78], [-12.23, 1.09, 35.6], [-12.23, 2.7, 33.51], [-12.23, 1.09, 31.33], [-12.23, 2.71, 29.15], [-12.23, 1.04, 27.0], [-12.23, 2.67, 24.95], [-2.92, 4.32, 35.6], [-2.92, 5.93, 33.51], [-2.92, 4.32, 31.33], [-2.91, 5.93, 29.14], [-2.92, 4.31, 26.95], [-2.95, 5.94, 24.86], [-5.25, 2.7, 35.6], [-5.24, 4.32, 33.51], [-5.24, 2.7, 31.33], [-5.24, 4.33, 29.15], [-5.24, 2.73, 26.98], [-5.24, 4.37, 24.8], [-7.58, 1.09, 35.6], [-7.57, 2.7, 33.51], [-7.57, 1.09, 31.33], [-7.57, 2.7, 29.15], [-7.58, 1.09, 26.97], [-7.54, 2.67, 24.8], [-2.92, 1.09, 35.6], [-2.92, 2.7, 33.51], [-2.92, 1.09, 31.33], [-2.92, 2.7, 29.15], [-2.91, 1.09, 26.97], [-2.95, 2.67, 24.8]], "largest_force_eV_per_A": 0.024}, "notes_on_the_results": {"warnings": ["Alone, the slab of Pd₂Si has rearranged, moving an atom of Si by 1.8 Å. Its bare levels are that slab's, and the work is measured against it.", "The method joins the film to the table's slab again only where under 0.5 J/m² of work is left, so this joined cell is the search's own, and may not be the lowest. A lower one would have a higher work, and could have another line-up and dipole.", "The comparison with measurements had each search's own bare slabs and joined cell, so it doesn't test a work that is found this way."]}, "run_times": ["structure search with the learned potential PET-MAD and D3 (180 atoms): 267 s on 16 vCPUs (AMD EPYC).", "r²SCAN+rVV10 relaxation of a slab in our DFT code, 7 runs (72 to 180 atoms): 40 to 2,803 s each on 16 vCPUs (AMD EPYC, Intel Xeon).", "r²SCAN+rVV10 single point of a slab in our DFT code, 3 runs (180 atoms): 310 to 489 s each on 60 vCPUs (Intel Xeon).", "r²SCAN+rVV10 single point of a slab in our DFT code, 4 runs (72 to 108 atoms): 45 to 227 s each on 16 vCPUs (AMD EPYC, Intel Xeon).", "r²SCAN+rVV10 single point of the table's slab in our DFT code (108 atoms): 188 s on 16 vCPUs (AMD EPYC)."]}